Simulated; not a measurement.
{"material": "amorphous SiO₂/largely crystalline HfO₂ with an oxide layer of 75% Pr and 25% Gd", "family": "dipole layers between amorphous silica and largely crystalline hafnia", "design": {"dopant": "Pr", "codopant": "Gd", "share": 25}, "added_cations_1e14_per_cm2": {"Gd": 1.81, "Pr": 5.44}, "method": "Learned potentials made this structure. NEP89 quenched the two films, and PET-MAD relaxed them, and then, with every mass set to 25 u, melted the middle of the stack at 5000 K, held it at 3200 K for 4.5 ps, cooled it to 1400 K in 9 ps and then to 100 K, and relaxed it. r²SCAN in VASP at 420 eV (PAW, Γ point, dipole correction) then relaxed it for up to 12 steps, towards 0.12 eV/Å. Atoms tagged 0 stayed where the potentials put them, and those tagged 2 moved as one body. A threshold shift is the vacuum step of a blank, which is the same stack with a layer of HfO₂, less this stack's. The learned potential is poor for open 4f shells, so it melted Y in place of Gd, and only the DFT relaxation tells the two apart. There Gd is trivalent, with its 4f electrons held in the core, so their levels are left out of the gap. The learned potential is poor for open 4f shells, so it melted La in place of Pr, and only the DFT relaxation tells the two apart. There Pr is trivalent, with its 4f electrons held in the core, so their levels are left out of the gap. Our DFT code has no PAW file of Eu, Gd or Yb with 4f in the core, so VASP calculated these cells. The undoped ones are our DFT code's.", "check_against_measurements": "This method missed its check: for six elements, differences between mean shifts were 0.32 V off, where 0.25 was allowed and predicting no change gives 0.44. That supports a large change's direction, and not its size. The other quantities are unchecked. Measured with Gd alone, in other stacks: about −0.35 V from a cap of unknown dose, though +0.11 V without the gate's silicon overlayer (Caraveo-Frescas et al., Applied Physics Letters, 2012). No measured shift was compared for Pr.", "limits": "There is no silicon channel, gate metal or fixed charge, and the layer was put at the interface by hand. The potentials have no explicit long-range electrostatics. PET-MAD's energies favour large dipoles more than r²SCAN's do, so it probably exaggerates differences between layers. The slab's free faces can set its gap. The melt's height is fixed by an assumed volume for each oxide, which the added thickness mostly repeats.", "note": "This is one small glass. Its step scatters from glass to glass by 0.6 to 1.2 V, depending on the layer, so only the mean of many is a prediction. A state's shares are of its weight inside VASP's PAW spheres, and another division would give other shares.", "caution": "Some of these results are doubtful; see the notes after them.", "zero_of_the_shifts": "The blank only adds HfO₂ to HfO₂, which should shift nothing, yet its vacuum step lies 0.26 ± 0.05 V from that of the stack with no layer, for an unknown cause. So the zero of these shifts is unsure by about that much, and those from the blank were mostly more negative than the measured ones.", "threshold_shift_of_all_cells_V": {"mean": -0.551, "standard_error": 0.065, "cells": 128, "mean_from_the_stack_with_no_layer": -0.287}, "r2SCAN": {"vacuum_step_hafnia_less_silica_eV": -1.16, "slab_gap_eV": 4.408, "highest_filled_state_shares": {"Si": 0.0, "O": 0.93, "Hf": 0.03, "Pr": 0.03, "Gd": 0.01}, "lowest_empty_state_shares": {"Si": 0.0, "O": 0.14, "Hf": 0.86, "Pr": 0.0, "Gd": 0.0}, "threshold_shift_V": -0.212, "largest_force_left_eV_per_angstrom": 0.238, "dopants": {"Gd": {"effective_coordination_number": 5.09, "oxygen_bond_angstrom": 2.279, "share_of_its_oxygens_on_Si": 0.22, "share_of_its_oxygens_on_Hf": 0.67}, "Pr": {"effective_coordination_number": 5.42, "oxygen_bond_angstrom": 2.398, "share_of_its_oxygens_on_Si": 0.44, "share_of_its_oxygens_on_Hf": 0.6}}, "Si_O_Si_bridges": 41, "oxygens_on_one_Si": 14, "O_O_bonds": 0}, "structure_from_the_learned_potentials": {"cell_angstrom": [10.5, 10.5, 29.0], "elements": "Si Si Si O Si O Si O O O O Si Si Si Si O O Si O Si Si O O Si O Si O O Si O O Si O Si O Si Si O Si Si Si O O O O O O O O Si O O O O Si O O O O O O O O O O O O O O O O O O Hf Hf O O O O O O O O O Hf O O O O O O O O Hf O O O Hf O Hf O O Hf O Hf Hf Hf O O O Hf O O Hf Hf O O Hf O O Hf Hf O O O Hf Hf O O Hf Hf O Hf O O O O Hf Hf O O Hf O O Pr O O O O O Pr Gd Pr Gd O O Pr O Pr O O O O Pr", "tags": "10111100011101110101110110100110100001000111000001010100100100000101011121111211211122212221211122121122112222222211222211212111121121211212122111111111111111111111", "positions_angstrom": [[3.202, 6.291, 11.149], [4.583, 10.281, 5.947], [5.939, 7.354, 10.929], [0.61, 5.79, 16.385], [8.948, 9.932, 16.547], [8.241, 4.166, 9.906], [7.96, 3.932, 8.333], [3.571, 0.845, 5.189], [2.392, 4.998, 7.451], [5.351, 4.47, 13.351], [5.741, 6.949, 9.412], [1.356, 7.198, 13.34], [2.43, 1.911, 5.706], [0.378, 4.895, 15.024], [5.246, 2.284, 10.33], [3.112, 0.707, 9.704], [4.439, 0.126, 7.55], [4.675, 3.885, 12.015], [9.932, 1.533, 7.206], [8.237, 5.392, 10.979], [9.589, 10.358, 10.72], [6.323, 8.892, 10.972], [4.771, 2.489, 8.728], [6.683, 10.34, 11.662], [4.485, 7.193, 11.71], [3.667, 1.329, 8.352], [3.153, 6.371, 9.552], [2.744, 3.464, 5.278], [8.448, 7.494, 6.504], [10.164, 8.941, 10.039], [1.473, 3.711, 15.019], [3.612, 7.319, 6.234], [3.364, 4.807, 11.718], [7.721, 10.218, 5.766], [0.664, 5.128, 5.586], [2.115, 6.365, 8.283], [6.062, 6.389, 7.973], [8.691, 4.743, 12.36], [2.249, 4.91, 5.827], [8.604, 1.15, 8.059], [9.87, 1.815, 5.602], [9.215, 0.892, 15.819], [0.342, 0.424, 11.531], [0.566, 8.572, 13.26], [9.361, 3.34, 5.264], [0.924, 1.578, 5.137], [7.606, 2.42, 7.874], [9.434, 7.773, 7.782], [8.337, 8.736, 5.464], [9.928, 7.504, 9.283], [4.711, 6.505, 7.113], [5.767, 3.806, 10.763], [7.852, 10.403, 7.378], [3.855, 2.16, 15.743], [9.651, 4.77, 6.008], [9.295, 4.494, 7.581], [0.737, 6.595, 9.063], [6.132, 10.405, 5.42], [3.072, 6.178, 5.178], [0.455, 5.913, 13.749], [4.128, 8.732, 5.648], [7.008, 7.414, 7.198], [8.808, 6.131, 5.674], [6.715, 4.896, 7.962], [2.352, 7.602, 7.244], [8.327, 10.253, 11.743], [8.712, 0.802, 5.022], [9.738, 6.882, 18.277], [2.51, 1.845, 7.333], [9.076, 0.832, 9.542], [6.896, 6.21, 11.536], [8.994, 6.631, 10.251], [8.613, 1.619, 23.904], [3.372, 6.709, 19.841], [8.637, 10.302, 19.901], [4.515, 5.065, 20.288], [9.759, 8.609, 20.379], [8.583, 3.37, 21.95], [2.142, 1.665, 19.701], [9.451, 3.18, 17.91], [0.928, 8.605, 23.978], [7.299, 8.812, 19.616], [1.824, 3.704, 17.928], [1.908, 5.053, 20.124], [4.737, 5.107, 22.434], [8.616, 8.611, 23.914], [8.58, 10.358, 21.958], [4.228, 2.327, 11.697], [5.857, 3.36, 22.138], [3.367, 1.612, 23.916], [8.586, 6.869, 21.948], [4.56, 1.756, 20.335], [0.613, 6.864, 22.148], [3.098, 3.43, 19.826], [4.553, 8.549, 15.932], [9.555, 5.069, 20.122], [3.368, 8.602, 23.904], [7.327, 6.86, 23.53], [4.809, 0.091, 18.348], [9.993, 5.115, 22.435], [7.161, 6.59, 18.224], [4.601, 6.764, 18.26], [7.321, 3.365, 23.53], [3.334, 6.841, 21.956], [8.497, 7.108, 19.779], [5.779, 1.885, 18.617], [9.993, 8.61, 22.447], [3.327, 10.364, 21.959], [3.328, 3.352, 21.95], [3.366, 5.098, 23.91], [9.993, 1.613, 22.442], [0.926, 1.613, 23.972], [0.923, 5.113, 23.968], [7.324, 10.362, 23.538], [5.781, 5.103, 17.841], [9.451, 10.298, 18.066], [0.605, 3.363, 22.152], [2.078, 10.358, 23.547], [6.177, 8.608, 23.962], [0.606, 10.36, 22.164], [8.617, 3.173, 19.754], [7.387, 4.601, 13.857], [6.172, 5.111, 23.959], [1.893, 6.919, 18.497], [8.613, 5.119, 23.901], [0.619, 5.377, 18.535], [8.13, 2.733, 16.168], [7.469, 2.708, 14.323], [6.713, 1.628, 16.91], [2.076, 6.855, 23.541], [3.092, 3.767, 16.297], [4.388, 3.44, 18.141], [4.736, 1.612, 22.44], [4.217, 8.583, 20.259], [6.174, 1.618, 23.963], [9.834, 1.574, 20.288], [7.539, 9.139, 16.598], [4.744, 8.606, 22.437], [3.371, 10.464, 19.796], [5.852, 10.362, 22.153], [2.625, 7.223, 14.342], [2.077, 3.359, 23.539], [5.859, 6.857, 22.139], [6.826, 3.778, 19.038], [1.92, 8.371, 16.625], [2.692, 10.495, 13.212], [6.974, 6.5, 14.527], [9.996, 8.872, 15.878], [4.396, 5.259, 16.121], [7.362, 1.387, 19.73], [4.411, 0.251, 14.744], [4.776, 6.79, 14.627], [8.603, 6.808, 16.195], [5.769, 8.616, 17.931], [9.304, 4.459, 15.095], [2.034, 9.778, 18.558], [0.856, 1.288, 17.835], [1.917, 7.036, 11.774], [0.456, 0.214, 14.045], [1.741, 0.089, 15.927], [7.05, 4.525, 16.363], [5.959, 10.439, 13.059], [6.24, 1.018, 10.569], [2.346, 9.778, 11.219]]}, "structure_after_r2SCAN": {"cell_angstrom": [10.5, 10.5, 29.0], "elements": "Si Si Si O Si O Si O O O O Si Si Si Si O O Si O Si Si O O Si O Si O O Si O O Si O Si O Si Si O Si Si Si O O O O O O O O Si O O O O Si O O O O O O O O O O O O O O O O O O Hf Hf O O O O O O O O O Hf O O O O O O O O Hf O O O Hf O Hf O O Hf O Hf Hf Hf O O O Hf O O Hf Hf O O Hf O O Hf Hf O O O Hf Hf O O Hf Hf O Hf O O O O Hf Hf O O Hf O O Pr O O O O O Pr Gd Pr Gd O O Pr O Pr O O O O Pr", "tags": "10111100011101110101110110100110100001000111000001010100100100000101011121111211211122212221211122121122112222222211222211212111121121211212122111111111111111111111", "positions_angstrom": [[3.227, 6.324, 11.131], [4.583, 10.281, 5.947], [5.957, 7.385, 10.911], [0.654, 5.862, 16.343], [9.037, 9.915, 16.489], [8.25, 4.184, 9.905], [7.96, 3.932, 8.333], [3.571, 0.845, 5.189], [2.392, 4.998, 7.451], [5.406, 4.509, 13.328], [5.74, 6.97, 9.401], [1.328, 7.27, 13.285], [2.43, 1.911, 5.706], [0.431, 4.952, 14.984], [5.232, 2.293, 10.335], [3.132, 0.696, 9.711], [4.439, 0.126, 7.55], [4.704, 3.919, 12.01], [9.932, 1.533, 7.206], [8.242, 5.405, 10.987], [9.56, 10.386, 10.742], [6.35, 8.917, 10.946], [4.771, 2.489, 8.728], [6.664, 10.354, 11.678], [4.502, 7.231, 11.697], [3.667, 1.329, 8.352], [3.169, 6.385, 9.535], [2.744, 3.464, 5.278], [8.448, 7.494, 6.504], [10.17, 8.973, 10.049], [1.565, 3.809, 14.968], [3.612, 7.319, 6.234], [3.392, 4.853, 11.728], [7.721, 10.218, 5.766], [0.664, 5.128, 5.586], [2.115, 6.365, 8.283], [6.062, 6.389, 7.973], [8.681, 4.773, 12.381], [2.249, 4.91, 5.827], [8.604, 1.15, 8.059], [9.87, 1.815, 5.602], [9.266, 0.865, 15.728], [0.305, 0.501, 11.537], [0.482, 8.602, 13.091], [9.361, 3.34, 5.264], [0.924, 1.578, 5.137], [7.606, 2.42, 7.874], [9.434, 7.773, 7.782], [8.337, 8.736, 5.464], [9.93, 7.527, 9.291], [4.711, 6.505, 7.113], [5.762, 3.828, 10.732], [7.852, 10.403, 7.378], [3.994, 2.274, 15.581], [9.651, 4.77, 6.008], [9.295, 4.494, 7.581], [0.748, 6.625, 9.072], [6.132, 10.405, 5.42], [3.072, 6.178, 5.178], [0.462, 5.966, 13.702], [4.128, 8.732, 5.648], [7.008, 7.414, 7.198], [8.808, 6.131, 5.674], [6.715, 4.896, 7.962], [2.352, 7.602, 7.244], [8.309, 10.278, 11.769], [8.712, 0.802, 5.022], [9.838, 6.911, 18.259], [2.51, 1.845, 7.333], [9.054, 0.838, 9.546], [6.902, 6.24, 11.524], [8.99, 6.649, 10.243], [8.642, 1.621, 23.83], [3.461, 6.718, 19.774], [8.702, 10.305, 19.835], [4.569, 5.056, 20.239], [9.813, 8.619, 20.323], [8.611, 3.372, 21.875], [2.223, 1.69, 19.637], [9.478, 3.093, 17.842], [0.957, 8.607, 23.903], [7.384, 8.812, 19.542], [1.874, 3.72, 17.869], [1.981, 5.078, 20.059], [4.766, 5.109, 22.359], [8.645, 8.613, 23.839], [8.609, 10.36, 21.883], [4.234, 2.365, 11.714], [5.886, 3.362, 22.063], [3.396, 1.614, 23.841], [8.614, 6.871, 21.874], [4.62, 1.78, 20.274], [0.641, 6.865, 22.074], [3.153, 3.448, 19.758], [4.501, 8.622, 15.914], [9.621, 5.055, 20.052], [3.397, 8.604, 23.83], [7.355, 6.862, 23.456], [4.856, 0.13, 18.305], [10.022, 5.117, 22.361], [7.268, 6.556, 18.139], [4.711, 6.743, 18.223], [7.35, 3.367, 23.456], [3.362, 6.843, 21.881], [8.564, 7.115, 19.711], [5.839, 1.905, 18.574], [10.022, 8.612, 22.372], [3.356, 10.366, 21.885], [3.357, 3.353, 21.876], [3.395, 5.1, 23.836], [10.022, 1.615, 22.368], [0.955, 1.615, 23.898], [0.952, 5.115, 23.893], [7.353, 10.364, 23.464], [5.863, 5.1, 17.753], [9.523, 10.312, 18.004], [0.634, 3.365, 22.077], [2.106, 10.36, 23.473], [6.206, 8.61, 23.887], [0.635, 10.362, 22.09], [8.668, 3.166, 19.683], [7.404, 4.621, 13.904], [6.201, 5.113, 23.885], [2.002, 6.943, 18.431], [8.642, 5.121, 23.826], [0.713, 5.433, 18.486], [8.176, 2.69, 16.118], [7.57, 2.715, 14.273], [6.777, 1.603, 16.884], [2.105, 6.856, 23.466], [3.176, 3.796, 16.236], [4.452, 3.46, 18.064], [4.765, 1.614, 22.365], [4.274, 8.596, 20.19], [6.203, 1.62, 23.888], [9.888, 1.57, 20.222], [7.652, 9.082, 16.553], [4.773, 8.608, 22.363], [3.419, 10.485, 19.732], [5.881, 10.364, 22.079], [2.576, 7.356, 14.309], [2.106, 3.361, 23.464], [5.887, 6.859, 22.065], [6.886, 3.786, 18.973], [1.979, 8.417, 16.579], [2.674, 10.443, 13.145], [6.995, 6.527, 14.571], [10.111, 8.871, 15.816], [4.439, 5.314, 16.058], [7.422, 1.386, 19.666], [4.31, 0.264, 14.694], [4.797, 6.88, 14.566], [8.701, 6.815, 16.171], [5.813, 8.645, 17.879], [9.362, 4.509, 15.091], [2.086, 9.797, 18.516], [0.897, 1.316, 17.802], [1.941, 7.082, 11.737], [0.472, 0.183, 14.013], [1.823, 0.19, 15.892], [7.093, 4.478, 16.272], [5.921, 10.406, 13.068], [6.232, 1.036, 10.59], [2.189, 9.746, 11.147]]}, "notes_on_the_results": {"known_limit": "Where our DFT code holds a lanthanide's 4f shell in the core, it uses pslibrary's PAW files with an added f projector. That projector was set by agreement with VASP, so a repeat in VASP isn't wholly independent. "}, "run_times": ["melt and quench of 2 cells with the learned potential PET-MAD, 64 runs (164 atoms): 1,934 to 5,823 s each on 4 vCPUs (AMD EPYC, Intel Xeon).", "r²SCAN relaxation in VASP, 128 runs (164 atoms): 898 to 4,539 s each on 16 vCPUs (AMD EPYC, Intel Xeon).", "HSE06 single point in VASP, 4 runs (164 atoms): 1,324 to 2,390 s each on 16 vCPUs (AMD EPYC, Intel Xeon)."]}